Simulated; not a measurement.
{"material": "amorphous SiO₂/largely crystalline HfO₂ with an oxide layer of Nb, at 3.6×10¹⁴ cations/cm²", "family": "thinner and thicker dipole layers between amorphous silica and largely crystalline hafnia", "design": {"dopant": "Nb", "codopant": null, "share": 50, "cations": 4}, "added_cations_1e14_per_cm2": {"Nb": 3.63}, "method": "Learned potentials made this structure. NEP89 quenched the two films, and PET-MAD relaxed them, and then, with every mass set to 25 u, melted the middle of the stack at 5000 K, held it at 3200 K for 4.5 ps, cooled it to 1400 K in 9 ps and then to 100 K, and relaxed it. r²SCAN at 500 eV (PAW, Γ point, dipole correction) then relaxed it for up to 12 steps, towards 0.12 eV/Å. Atoms tagged 0 stayed where the potentials put them, and those tagged 2 moved as one body. The undoped stacks' and crystalline oxides' values were calculated beforehand in the DFT code, with the same PAW files. A threshold shift is the vacuum step of a blank, which is the same stack with a layer of HfO₂, less this stack's. The blank's layer has as many cations as this one. What HSE06 adds to the blank is taken from a blank with eight. No cell was tested for whether bonds still join the silica to the hafnia.", "check_against_measurements": "At this dose the method failed its check. With La, Al and Y, mean shifts from the blank were 0.165 V off, where predicting no shift gives 0.166, though the three came out in the measured order. From the stack with no layer, which wasn't the check's zero, they were 0.05 V off. The measured values were interpolated or scaled from other doses, and the other elements and quantities are unchecked at this one. No measured shift was compared for Nb.", "limits": "There is no silicon channel, gate metal or fixed charge, and the layer was put at the interface by hand. The potentials have no explicit long-range electrostatics. PET-MAD's energies favour large dipoles more than r²SCAN's do, so it probably exaggerates differences between layers. The slab's free faces can set its gap. The melt's height is fixed by an assumed volume for each oxide, which the added thickness mostly repeats.", "note": "This is one small glass. Its step scatters from glass to glass by 0.6 to 1.2 V, depending on the layer, so only the mean of many is a prediction. A state's shares are as the DFT code divides it among the atoms, and another division would give other shares.", "zero_of_the_shifts": "The blank only adds HfO₂ to HfO₂, which should shift nothing, yet its vacuum step lies 0.21 ± 0.05 V from that of the stack with no layer, for an unknown cause. So the zero of these shifts is unsure by about that much, and those from the blank were mostly more negative than the measured ones.", "threshold_shift_of_all_cells_V": {"mean": -0.245, "standard_error": 0.067, "cells": 128, "mean_from_the_stack_with_no_layer": -0.032}, "r2SCAN": {"vacuum_step_hafnia_less_silica_eV": -1.635, "slab_gap_eV": 3.714, "highest_filled_state_shares": {"Si": 0.0, "O": 0.95, "Hf": 0.05, "Nb": 0.01}, "lowest_empty_state_shares": {"Si": 0.0, "O": 0.3, "Hf": 0.06, "Nb": 0.64}, "threshold_shift_V": -0.228, "largest_force_left_eV_per_angstrom": 0.08, "dopants": {"Nb": {"effective_coordination_number": 4.69, "oxygen_bond_angstrom": 1.942, "share_of_its_oxygens_on_Si": 0.33, "share_of_its_oxygens_on_Hf": 0.67}}, "Si_O_Si_bridges": 44, "oxygens_on_one_Si": 8, "O_O_bonds": 0}, "structure_from_the_learned_potentials": {"cell_angstrom": [10.5, 10.5, 28.0], "elements": "Si O Si O O O O O O Si O O O O Si Si O Si O Si O O O O Si O Si Si O O Si O O Si Si Si O O O Si O Si O O O Si Si Si Si O O O O O O O O O O O Si Si O O Si O O Si O O O O Hf O O O O O O O O O O O Hf Hf Hf O Hf O O O O O Hf Hf O O Hf O Hf O O O Hf O O O O Hf Hf O O Hf O O O O Hf Hf O O Hf Hf O O Hf O O Hf O O O Hf Hf O O O Hf O Hf O Hf O Nb O O O Nb Nb O O Nb O O O O O", "tags": "11101010110010101110000110000110000010011010110111100110111000100001110011112122211211121222111221212222121122212221211121121112211112211221222211111111111111", "positions_angstrom": [[6.562, 7.259, 10.356], [0.734, 0.922, 10.713], [2.613, 8.443, 11.801], [9.895, 1.526, 6.176], [5.604, 4.225, 12.796], [2.95, 8.216, 5.454], [3.614, 7.473, 12.651], [3.954, 6.67, 8.879], [8.505, 1.1, 14.483], [8.1, 10.248, 13.758], [7.539, 0.433, 5.408], [5.524, 9.154, 5.379], [1.301, 7.509, 11.712], [8.316, 4.594, 7.82], [7.912, 9.543, 11.498], [4.426, 3.384, 8.702], [2.832, 1.859, 12.204], [7.162, 4.808, 8.922], [1.898, 3.057, 10.186], [0.412, 2.685, 6.719], [1.203, 8.597, 7.365], [1.874, 0.763, 8.343], [1.94, 2.366, 6.303], [7.127, 6.426, 9.102], [9.537, 5.477, 12.718], [10.326, 4.081, 6.154], [7.068, 9.426, 5.849], [8.041, 10.284, 8.449], [0.317, 2.795, 8.348], [5.599, 8.44, 9.873], [1.514, 0.864, 12.204], [9.375, 7.399, 7.399], [2.1, 6.208, 6.948], [9.219, 7.242, 5.782], [4.06, 9.236, 6.108], [2.875, 1.327, 7.153], [0.522, 1.404, 13.382], [3.12, 4.274, 8.373], [8.546, 5.795, 5.457], [6.714, 4.83, 11.809], [7.843, 9.127, 15.01], [1.636, 7.568, 6.175], [7.726, 7.967, 11.216], [5.764, 4.244, 8.348], [7.312, 4.167, 10.432], [3.099, 3.151, 11.261], [8.265, 1.59, 6.284], [4.171, 8.257, 9.137], [0.53, 6.801, 10.513], [4.441, 3.047, 10.305], [7.846, 10.282, 10.056], [0.289, 7.352, 5.249], [3.415, 0.221, 6.11], [9.985, 5.788, 11.192], [3.102, 8.778, 10.242], [9.588, 9.929, 8.113], [7.939, 5.306, 12.718], [6.875, 10.185, 12.636], [9.163, 9.693, 12.589], [7.849, 1.303, 7.863], [10.303, 8.498, 8.163], [2.657, 5.803, 8.423], [1.467, 5.996, 9.483], [7.112, 9.356, 7.481], [8.732, 4.411, 6.276], [4.313, 8.902, 7.66], [8.168, 8.371, 5.248], [1.154, 1.845, 9.413], [2.135, 9.867, 12.432], [10.34, 8.015, 9.689], [4.19, 2.051, 7.799], [7.878, 3.098, 5.783], [4.34, 9.859, 17.383], [4.306, 3.212, 18.838], [9.073, 8.593, 17.502], [5.616, 6.31, 16.821], [0.805, 4.22, 22.751], [7.857, 3.05, 18.412], [4.306, 4.221, 22.752], [0.806, 9.47, 22.752], [9.558, 1.811, 20.742], [4.327, 0.675, 19.05], [10.1, 3.994, 13.126], [7.806, 9.468, 22.751], [7.886, 10.229, 17.245], [4.206, 4.649, 17.254], [5.912, 7.187, 18.699], [4.308, 9.469, 22.752], [2.512, 7.305, 18.6], [6.057, 9.786, 20.932], [6.055, 1.813, 20.742], [9.558, 9.786, 20.931], [0.325, 9.364, 15.693], [6.035, 0.743, 17.047], [0.982, 4.655, 17.187], [2.556, 8.319, 22.322], [4.303, 7.029, 22.689], [2.608, 5.942, 17.15], [9.557, 3.069, 22.324], [0.764, 8.439, 18.74], [4.307, 5.654, 21.221], [7.809, 4.22, 22.752], [7.809, 7.027, 22.692], [4.308, 1.779, 22.699], [9.66, 6.882, 18.501], [2.556, 4.538, 20.933], [4.27, 8.438, 18.853], [0.812, 3.178, 18.679], [9.558, 4.533, 20.929], [6.057, 3.069, 22.325], [9.558, 8.318, 22.323], [9.664, 0.803, 17.145], [0.807, 7.027, 22.696], [4.308, 0.407, 21.226], [2.551, 7.065, 20.738], [4.334, 5.857, 19.053], [0.808, 1.778, 22.698], [0.417, 3.255, 15.751], [7.726, 4.615, 16.768], [9.664, 7.692, 15.388], [2.558, 1.816, 20.744], [5.939, 3.634, 16.964], [9.618, 2.094, 18.686], [2.557, 3.071, 22.326], [0.905, 5.886, 19.105], [2.561, 8.734, 17.101], [2.587, 2.052, 18.584], [6.058, 4.536, 20.934], [6.058, 7.062, 20.74], [6.01, 2.134, 18.532], [7.987, 6.588, 15.96], [2.666, 3.401, 17.003], [7.825, 0.558, 19.072], [7.808, 0.404, 21.224], [0.806, 5.656, 21.222], [0.205, 6.626, 16.632], [6.467, 8.746, 17.575], [7.807, 1.777, 22.694], [0.808, 0.406, 21.225], [9.486, 4.839, 17.719], [7.809, 5.653, 21.222], [9.56, 7.062, 20.74], [6.057, 8.319, 22.322], [2.558, 9.79, 20.935], [4.248, 5.643, 13.194], [0.829, 0.641, 19.079], [2.537, 0.61, 17.131], [5.833, 6.159, 11.311], [0.954, 9.85, 17.375], [6.23, 7.67, 15.486], [4.907, 8.955, 15.592], [9.949, 6.628, 13.764], [9.864, 2.638, 14.412], [5.822, 6.79, 14.003], [3.076, 4.568, 12.059], [7.719, 6.222, 18.992], [3.854, 5.146, 14.848], [8.372, 3.606, 15.276]]}, "structure_after_r2SCAN": {"cell_angstrom": [10.5, 10.5, 28.0], "elements": "Si O Si O O O O O O Si O O O O Si Si O Si O Si O O O O Si O Si Si O O Si O O Si Si Si O O O Si O Si O O O Si Si Si Si O O O O O O O O O O O Si Si O O Si O O Si O O O O Hf O O O O O O O O O O O Hf Hf Hf O Hf O O O O O Hf Hf O O Hf O Hf O O O Hf O O O O Hf Hf O O Hf O O O O Hf Hf O O Hf Hf O O Hf O O Hf O O O Hf Hf O O O Hf O Hf O Hf O Nb O O O Nb Nb O O Nb O O O O O", "tags": "11101010110010101110000110000110000010011010110111100110111000100001110011112122211211121222111221212222121122212221211121121112211112211221222211111111111111", "positions_angstrom": [[6.573, 7.233, 10.344], [0.763, 0.888, 10.695], [2.643, 8.39, 11.758], [9.895, 1.526, 6.176], [5.679, 4.128, 12.714], [2.95, 8.216, 5.454], [3.672, 7.412, 12.562], [3.954, 6.67, 8.879], [8.54, 1.003, 14.547], [8.223, 10.249, 13.63], [7.539, 0.433, 5.408], [5.524, 9.154, 5.379], [1.319, 7.47, 11.687], [8.316, 4.594, 7.82], [7.928, 9.53, 11.431], [4.426, 3.384, 8.702], [2.874, 1.796, 12.17], [7.168, 4.796, 8.904], [1.905, 3.043, 10.192], [0.412, 2.685, 6.719], [1.203, 8.597, 7.365], [1.874, 0.763, 8.343], [1.94, 2.366, 6.303], [7.136, 6.412, 9.09], [9.614, 5.31, 12.588], [10.326, 4.081, 6.154], [7.068, 9.426, 5.849], [8.041, 10.284, 8.449], [0.317, 2.795, 8.348], [5.594, 8.41, 9.892], [1.564, 0.792, 12.164], [9.375, 7.399, 7.399], [2.1, 6.208, 6.948], [9.219, 7.242, 5.782], [4.06, 9.236, 6.108], [2.875, 1.327, 7.153], [0.569, 1.279, 13.352], [3.12, 4.274, 8.373], [8.546, 5.795, 5.457], [6.792, 4.752, 11.758], [8.107, 9.031, 14.767], [1.636, 7.568, 6.175], [7.738, 7.95, 11.201], [5.764, 4.244, 8.348], [7.374, 4.112, 10.38], [3.12, 3.109, 11.253], [8.265, 1.59, 6.284], [4.177, 8.251, 9.126], [0.529, 6.789, 10.482], [4.453, 3.019, 10.292], [7.795, 10.293, 10.031], [0.289, 7.352, 5.249], [3.415, 0.221, 6.11], [9.985, 5.725, 11.07], [3.092, 8.771, 10.206], [9.588, 9.929, 8.113], [8.01, 5.24, 12.667], [6.937, 10.178, 12.599], [9.247, 9.748, 12.42], [7.849, 1.303, 7.863], [10.303, 8.498, 8.163], [2.657, 5.803, 8.423], [1.472, 5.993, 9.467], [7.112, 9.356, 7.481], [8.732, 4.411, 6.276], [4.313, 8.902, 7.66], [8.168, 8.371, 5.248], [1.155, 1.841, 9.409], [2.189, 9.805, 12.416], [10.341, 8.022, 9.69], [4.19, 2.051, 7.799], [7.878, 3.098, 5.783], [4.518, 9.952, 17.031], [4.567, 3.225, 18.546], [9.538, 8.792, 17.193], [5.992, 6.26, 16.579], [1.098, 4.254, 22.416], [8.107, 3.167, 18.202], [4.599, 4.254, 22.416], [1.099, 9.503, 22.417], [9.851, 1.845, 20.407], [4.596, 0.705, 18.724], [10.118, 3.789, 12.899], [8.099, 9.502, 22.416], [8.189, 10.341, 16.802], [4.483, 4.657, 16.969], [6.211, 7.265, 18.388], [4.6, 9.503, 22.416], [2.808, 7.353, 18.282], [6.35, 9.82, 20.597], [6.348, 1.847, 20.407], [9.85, 9.82, 20.596], [0.61, 9.398, 15.32], [6.291, 0.747, 16.733], [1.271, 4.717, 16.909], [2.848, 8.352, 21.987], [4.596, 7.062, 22.354], [2.906, 5.983, 16.862], [9.85, 3.103, 21.989], [1.063, 8.464, 18.493], [4.6, 5.688, 20.886], [8.101, 4.253, 22.417], [8.102, 7.061, 22.357], [4.601, 1.813, 22.364], [9.957, 6.959, 18.186], [2.849, 4.572, 20.598], [4.57, 8.499, 18.454], [1.078, 3.222, 18.384], [9.85, 4.567, 20.594], [6.35, 3.102, 21.99], [9.85, 8.352, 21.988], [9.97, 0.986, 16.744], [1.099, 7.061, 22.361], [4.601, 0.441, 20.891], [2.844, 7.098, 20.403], [4.63, 5.915, 18.748], [1.1, 1.812, 22.362], [0.694, 3.395, 15.439], [7.945, 4.718, 16.633], [9.971, 7.695, 15.081], [2.851, 1.85, 20.409], [6.205, 3.621, 16.688], [9.871, 2.164, 18.368], [2.849, 3.104, 21.991], [1.187, 5.936, 18.788], [2.776, 8.765, 16.773], [2.833, 2.076, 18.258], [6.351, 4.57, 20.599], [6.35, 7.096, 20.405], [6.282, 2.155, 18.213], [8.326, 6.658, 15.777], [2.925, 3.431, 16.715], [8.148, 0.632, 18.684], [8.101, 0.438, 20.889], [1.099, 5.69, 20.887], [0.533, 6.717, 16.36], [6.932, 8.726, 17.26], [8.099, 1.811, 22.359], [1.101, 0.44, 20.89], [9.783, 4.912, 17.414], [8.102, 5.687, 20.887], [9.853, 7.095, 20.405], [6.349, 8.353, 21.987], [2.85, 9.824, 20.6], [4.381, 5.605, 13.081], [1.065, 0.666, 18.741], [2.776, 0.643, 16.811], [5.882, 6.086, 11.279], [1.136, 9.822, 17.061], [6.534, 7.663, 15.252], [5.209, 8.94, 15.361], [10.158, 6.419, 13.612], [10.001, 2.593, 14.356], [6.009, 6.749, 13.822], [3.129, 4.521, 12.06], [8.014, 6.248, 18.667], [4.113, 5.112, 14.76], [8.58, 3.607, 15.166]]}, "run_times": ["melt and quench of 2 cells with the learned potential PET-MAD, 64 runs (158 atoms): 1,985 to 5,702 s each on 4 vCPUs (AMD EPYC, Intel Xeon).", "r²SCAN relaxation, 128 runs (158 atoms): 85 to 743 s each on 16 vCPUs (AMD EPYC, Intel Xeon).", "HSE06 single point, 4 runs (158 atoms): 402 to 542 s each on 16 vCPUs (AMD EPYC)."]}